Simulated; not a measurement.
{"material": "CuPd(110) on Ti-ended PbTiO₃(100) (tetragonal perovskite structure)", "family": "metal films on oxides and halides", "design": {"metal": "CuPd(110)", "substrate": "PbTiO3(100):Ti"}, "interface": "CuPd(110) on Ti-ended PbTiO₃(100) (tetragonal perovskite structure)", "metal_structure": "caesium chloride", "model": "A clean film on a clean face, at 0 K. It is strained to a common cell with at least six of its atoms to a layer, and never to a smaller one or a multiple of that, even where the two lattices match, so it usually meets the face at many different sites. The work of adhesion is the work to part them, or twice the metal's surface energy if that is less. The contact angle follows from it by the Young–Dupré equation.", "method": "r²SCAN+rVV10 with PAW at 450 eV, in the DFT code. The learned potential PET-MAD searched for the face's reconstruction and the film's placing, and DFT relaxed the lowest that it found, with the ceramic's lower half held and the film's outer layers rigid. There is no dipole correction. Each material's crystal and surface energy, and an insulator's band edges, were calculated once beforehand, and aren't among this design's timed runs.", "check_against_measurements": {"summary": "The work of adhesion was compared with published wetting, mostly read at second hand (Harding 1970, Ogino 1973, Li 1992, Gladkikh 2015, and others). Nearly all is of liquid drops, whose works were divided by 0.78, the median ratio of the liquids' measured tensions to the calculated surface energies. On 46 pairs, changes were 0.73 J/m² off, against 0.84 for predicting none, but changes of substrate alone were no better than predicting none, and Fe, Co and Ni on silica came out about 1 J/m² too low. So the least change is supported only for a change of metal. A single contact angle, fitted to all pairs, does better, at 0.60. Pairs that reacted in the laboratory were left out, though some are allowed here, such as Ti on MgO. The angle was not scored, and the height and the barrier are unchecked. Three pairs that were found later, on Y₂O₃ and BaTiO₃, were missed by 0.4 to 0.6 J/m², and leave those figures nearly as they are. Only 16 of the listed crystals were compared, so the rest are unchecked, as are films of Sb, Bi and compounds.", "properties": {"work of adhesion": {"bar": "missed, with an error in a change of 0.73 J/m² where at most 0.45 was allowed, and 73% of signs right where 80% were needed", "least_change_taken_as_resolved": "0.8 J/m²"}}, "failed": {"a work of adhesion's change between two substrates": "an error in a change of 0.68 J/m², against a bar of 0.45 and 0.60 for predicting no change"}}, "warnings": ["This face's ending names its highest atoms, or an ionic crystal's highest cation, which needn't make up its whole outer plane.", "There is no Hubbard U, and no spin unless the metal is a magnet, so electrons that pass to the oxide's cations are poorly described.", "There is no spin–orbit coupling, which weakens the bonds of metallic bismuth, and lowers the conduction edge of a compound of lead or bismuth.", "The film is perfectly ordered, and none of its elements is let gather at a face. Its contact angle is only formal."], "work_of_adhesion_J_per_m2": 1.45, "work_to_part_J_per_m2": 1.45, "work_to_part_before_sides_relax_J_per_m2": 1.7, "work_to_part_by_PET_MAD_J_per_m2": 0.96, "given_back_as_sides_relax_J_per_m2": {"film": 0.11, "ceramic": 0.15}, "contact_angle_degrees": 105, "metal_surface_energy_J_per_m2": 1.95, "ceramic_surface_energy_mean_of_both_faces_J_per_m2": 1.07, "first_layer_above_highest_ceramic_atom_angstrom": 2.19, "first_layer_to_nearest_ceramic_atom": {"Cu–Ti": {"least_angstrom": 2.83, "mean_angstrom": 3.04, "film_atoms": 4, "film_atoms_near_the_least": 3, "near_means_within_angstrom": 0.35}, "Cu–O": {"least_angstrom": 2.05, "mean_angstrom": 2.36, "film_atoms": 4, "film_atoms_near_the_least": 3, "near_means_within_angstrom": 0.35}, "Cu–Pb": {"least_angstrom": 4.1, "mean_angstrom": 4.19, "film_atoms": 4, "film_atoms_near_the_least": 4, "near_means_within_angstrom": 0.35}, "Pd–Ti": {"least_angstrom": 2.56, "mean_angstrom": 2.66, "film_atoms": 4, "film_atoms_near_the_least": 4, "near_means_within_angstrom": 0.35}, "Pd–O": {"least_angstrom": 2.23, "mean_angstrom": 2.54, "film_atoms": 4, "film_atoms_near_the_least": 2, "near_means_within_angstrom": 0.35}, "Pd–Pb": {"least_angstrom": 4.44, "mean_angstrom": 4.63, "film_atoms": 4, "film_atoms_near_the_least": 2, "near_means_within_angstrom": 0.35}}, "in_the_top_angstrom_of_a_cell_of_the_bare_face": "2 O and 1 Ti", "area_angstrom2": 49.0, "film_principal_strains": [0.0049, -0.0203], "angle_as_laid_between_film_shortest_in_plane_bond_and_face_shortest_repeat_degrees": 55.4, "k_mesh": [6, 2, 1], "electron_barrier_with_HSE06_edges_eV": 1.19, "ceramic_HSE06_gap_on_its_mesh_eV": 2.93, "barrier_range_over_the_middle_atoms_eV": 0.17, "barrier_definition": "The bulk's HSE06 conduction edge, lined up on the electrostatic potential at the slab's middle atoms, less the slab's r²SCAN+rVV10 Fermi level. The range is the span of those atoms' line-ups. That span is between single sites of a thin, relaxed slab, and isn't the mean's error. In 173 test designs the innermost atoms alone moved the mean by at most about 0.25 eV.", "bulk_HSE06_and_r2SCAN_edges_seconds_on_16_CPUs": 9, "crystals": ["PbTiO₃ is indexed in P4mm, with a = 3.874 Å, c = 4.215 Å, as DFT relaxed it. It started from the Crystallography Open Database's entry 2107521, which PET-MAD relaxed first.", "CuPd is indexed in Pm-3m, with a = 2.966 Å, as DFT relaxed it. It started from the Crystallography Open Database's entry 9008813, which PET-MAD relaxed first."], "structure_relaxed_by_PET_MAD": {"cell_angstrom": [[0.0, 4.215, 0.0], [-11.623, 0.0, 0.0], [0.0, 0.0, 29.302]], "elements": ["Ti", "Ti", "Ti", "O", "O", "O", "O", "O", "O", "Pb", "Pb", "Pb", "O", "O", "O", "Ti", "Ti", "Ti", "O", "O", "O", "O", "O", "O", "Pb", "Pb", "Pb", "O", "O", "O", "Ti", "Ti", "Ti", "O", "O", "O", "O", "O", "O", "Pb", "Pb", "Pb", "O", "O", "O", "Pd", "Pd", "Pd", "Pd", "Cu", "Cu", "Cu", "Cu", "Pd", "Pd", "Pd", "Pd", "Cu", "Cu", "Cu", "Cu", "Pd", "Pd", "Pd", "Pd", "Cu", "Cu", "Cu", "Cu", "Pd", "Pd", "Pd", "Pd", "Cu", "Cu", "Cu", "Cu"], "positions_angstrom": [[-5.808, 2.265, 15.108], [-1.94, 2.252, 15.116], [-9.676, 2.251, 15.118], [-5.81, 0.466, 15.16], [-2.022, 0.461, 15.171], [-9.6, 0.46, 15.172], [-7.729, 2.58, 15.215], [-3.887, 2.58, 15.211], [0.002, 2.541, 15.089], [-7.745, 0.023, 13.267], [-3.864, 0.026, 13.268], [0.008, -0.018, 13.297], [-5.813, 2.585, 13.225], [-1.983, 2.605, 13.226], [-9.641, 2.606, 13.227], [-5.81, 2.26, 11.247], [-1.939, 2.262, 11.256], [-9.681, 2.262, 11.256], [-5.812, 0.497, 11.266], [-1.943, 0.501, 11.283], [-9.681, 0.501, 11.283], [-7.745, 2.635, 11.266], [-3.877, 2.634, 11.266], [0.001, 2.634, 11.297], [-7.749, 4.192, 9.332], [-3.874, 4.192, 9.332], [0.0, 4.192, 9.332], [-5.812, 2.609, 9.332], [-1.937, 2.609, 9.332], [-9.686, 2.609, 9.332], [-5.812, 2.232, 7.343], [-1.937, 2.232, 7.343], [-9.686, 2.232, 7.343], [-5.81, 0.454, 7.339], [-1.935, 0.454, 7.339], [-9.684, 0.454, 7.339], [-7.748, 2.63, 7.377], [-3.874, 2.63, 7.377], [-11.623, 2.63, 7.377], [-7.752, 3.999, 5.5], [-3.878, 3.999, 5.5], [-0.003, 3.999, 5.5], [-5.811, 2.619, 5.501], [-1.937, 2.619, 5.501], [-9.686, 2.619, 5.501], [-1.411, 2.537, 17.642], [-4.28, 2.526, 17.417], [-7.327, 2.528, 17.42], [-10.191, 2.538, 17.644], [-2.788, 0.409, 17.208], [-5.806, 0.396, 17.218], [-8.818, 0.41, 17.21], [-11.613, 0.426, 17.452], [-1.477, 0.431, 19.566], [-4.358, 0.435, 19.437], [-7.243, 0.435, 19.438], [-10.126, 0.432, 19.568], [-2.954, 2.542, 19.628], [-5.801, 2.544, 19.509], [-8.648, 2.543, 19.631], [-11.613, 2.54, 19.702], [-1.441, 2.5, 21.705], [-4.347, 2.5, 21.705], [-7.253, 2.5, 21.705], [-10.158, 2.5, 21.705], [-2.894, 0.392, 21.705], [-5.8, 0.392, 21.705], [-8.705, 0.392, 21.705], [-11.611, 0.392, 21.705], [-1.441, 0.392, 23.802], [-4.347, 0.392, 23.802], [-7.253, 0.392, 23.802], [-10.158, 0.392, 23.802], [-2.894, 2.5, 23.802], [-5.8, 2.5, 23.802], [-8.705, 2.5, 23.802], [-11.611, 2.5, 23.802]]}, "structure_relaxed_by_DFT": {"cell_angstrom": [[0.0, 4.215, 0.0], [-11.623, 0.0, 0.0], [0.0, 0.0, 29.302]], "elements": ["Ti", "Ti", "Ti", "O", "O", "O", "O", "O", "O", "Pb", "Pb", "Pb", "O", "O", "O", "Ti", "Ti", "Ti", "O", "O", "O", "O", "O", "O", "Pb", "Pb", "Pb", "O", "O", "O", "Ti", "Ti", "Ti", "O", "O", "O", "O", "O", "O", "Pb", "Pb", "Pb", "O", "O", "O", "Pd", "Pd", "Pd", "Pd", "Cu", "Cu", "Cu", "Cu", "Pd", "Pd", "Pd", "Pd", "Cu", "Cu", "Cu", "Cu", "Pd", "Pd", "Pd", "Pd", "Cu", "Cu", "Cu", "Cu", "Pd", "Pd", "Pd", "Pd", "Cu", "Cu", "Cu", "Cu"], "positions_angstrom": [[-5.811, 2.246, 15.082], [-1.943, 2.232, 15.088], [-9.682, 2.232, 15.089], [-5.81, 0.453, 15.168], [-2.028, 0.447, 15.159], [-9.596, 0.446, 15.159], [-7.733, 2.568, 15.164], [-3.89, 2.569, 15.162], [-0.0, 2.517, 15.079], [-7.752, 0.009, 13.273], [-3.875, 0.009, 13.271], [-0.001, -0.034, 13.266], [-5.812, 2.584, 13.208], [-1.972, 2.602, 13.21], [-9.65, 2.602, 13.211], [-5.812, 2.254, 11.24], [-1.944, 2.256, 11.244], [-9.679, 2.256, 11.244], [-5.811, 0.49, 11.259], [-1.939, 0.491, 11.272], [-9.684, 0.491, 11.273], [-7.748, 2.62, 11.258], [-3.876, 2.62, 11.258], [-0.0, 2.626, 11.288], [-7.749, 4.192, 9.332], [-3.874, 4.192, 9.332], [0.0, 4.192, 9.332], [-5.812, 2.609, 9.332], [-1.937, 2.609, 9.332], [-9.686, 2.609, 9.332], [-5.812, 2.232, 7.343], [-1.937, 2.232, 7.343], [-9.686, 2.232, 7.343], [-5.81, 0.454, 7.339], [-1.935, 0.454, 7.339], [-9.684, 0.454, 7.339], [-7.748, 2.63, 7.377], [-3.874, 2.63, 7.377], [-11.623, 2.63, 7.377], [-7.752, 3.999, 5.5], [-3.878, 3.999, 5.5], [-0.003, 3.999, 5.5], [-5.811, 2.619, 5.501], [-1.937, 2.619, 5.501], [-9.686, 2.619, 5.501], [-1.391, 2.553, 17.572], [-4.263, 2.528, 17.358], [-7.346, 2.528, 17.359], [-10.213, 2.553, 17.575], [-2.772, 0.418, 17.202], [-5.805, 0.396, 17.22], [-8.835, 0.418, 17.203], [-11.614, 0.44, 17.406], [-1.473, 0.455, 19.503], [-4.359, 0.451, 19.407], [-7.247, 0.451, 19.408], [-10.133, 0.455, 19.504], [-2.948, 2.563, 19.552], [-5.803, 2.561, 19.434], [-8.657, 2.563, 19.555], [-11.615, 2.567, 19.637], [-1.444, 2.508, 21.626], [-4.349, 2.508, 21.626], [-7.255, 2.508, 21.626], [-10.161, 2.508, 21.626], [-2.896, 0.401, 21.626], [-5.802, 0.401, 21.626], [-8.708, 0.401, 21.626], [-11.614, 0.401, 21.626], [-1.444, 0.401, 23.723], [-4.349, 0.401, 23.723], [-7.255, 0.401, 23.723], [-10.161, 0.401, 23.723], [-2.896, 2.508, 23.723], [-5.802, 2.508, 23.723], [-8.708, 2.508, 23.723], [-11.614, 2.508, 23.723]]}, "run_times": ["search of a film's placings with PET-MAD (77 atoms): 67 s on 16 vCPUs (AMD EPYC).", "r²SCAN+rVV10 relaxation of a slab, 5 runs (32 to 77 atoms): 35 to 177 s each on 16 vCPUs (AMD EPYC, Intel Xeon).", "r²SCAN+rVV10 levels of a slab (77 atoms): 54 s on 16 vCPUs (AMD EPYC)."]}